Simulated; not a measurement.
{"material": "A free film of tetragonal (P4₂/nmc) ZrO2 with (001) faces, 6 layers of cations thick, at its crystal's own lattice, with 1 × (O replaced by 2 Cl) on each face of the cell", "series": ["A free film of tetragonal (P4₂/nmc) ZrO2 with (001) faces, 6 layers of cations thick, at its crystal's own lattice, with both faces ended alike. What changes is the ending.", "A free film of a compound in the phase tetragonal (P4₂/nmc) with (001) faces, 6 layers of cations thick, at its crystal's own lattice, with 1 × (O replaced by 2 Cl) on each face of the cell. What changes is the compound.", "A free film of ZrO2 with faces that come from the fluorite cube's {100}, 6 layers of cations thick, at its crystal's own lattice, with 1 × (O replaced by 2 Cl) on each face of the cell. What changes is the phase and its face."], "method": "Plane-wave PAW DFT in VASP 6.6.1, with static nuclei and a 600 eV cutoff, on a neutral periodic film of Zr12O22Cl4 with 14 Å of vacuum and a dipole correction. It was cut from the crystal's r²SCAN+rVV10 structure (indexed on a cell of 3.595, 3.595 and 5.204 Å at 90.0°, 90.0° and 90.0°), with a face of 5.084 × 5.084 Å at 90.0°. Energies are on a 2×2 k-mesh that is shifted off Γ. Levels are on a 2×2 one with Γ, which can miss a band's edge, and so are HSE06's energies, as differences from r²SCAN+rVV10's. One-shot HSE06 is HSE06's energy and levels on r²SCAN+rVV10's orbitals, without self-consistency. There is no vibrational energy, substrate or electrode. The learned potential PET-MAD, with an electrostatic term of ours, relaxed 429 arrangements of a face on 1 cut of the crystal, with the inside held, and then 75 whole films. It also relaxed 1 start made from the forms that like films take at another thickness or strain, in a smaller cell or in a like compound. With steps from PET-MAD, r²SCAN+rVV10 relaxed 3 structures, and this is the lowest that keeps the phase. The others ended -0.23 and -2.03 eV from it. One that only DFT keeps may have little or no barrier against leaving its phase. No larger cell was searched, and no other phase unless this film or a like one fell into it. Every atom was free, with no symmetry. The other functionals' values are single points on that structure and on its crystal's. By our own marks, a film keeps its phase if at most a twentieth of its middle layers' bonds break, as few are new, and as vectors they lie within 0.3 Å of the crystal's on average, and keep 40% of the differences between their lengths. A bond that moves by over 1.2 Å counts as broken.", "known_errors": ["We have no measured energy for this sort of ending.", "The crystals' ionisation energies in HSE06, one-shot or self-consistent, against 9 from photoemission on oxides and GaN: 7% off on average (our mark is 10%), and 3 are too large in size; the changes between them are 71% off (mark 50%), and 24 of 27 go the right way. This missed our marks.", "A search with twice the effort, from another seed, found a lower form, by over 0.02 J/m², in 3 of 34 films with an ending or moved ions that keep their phase. The largest gain was 0.09 J/m², or 8% of their mean surface energy.", "The records give the forms so found, but a film with no such start may have missed as much.", "In PBEsol, Quantum ESPRESSO's energies for each area differ from VASP's by 1.1% on average, in 82 of our bare films.", "On average over the 319 of our bare ZrO2 films that had both, one-shot HSE06 differs from self-consistent HSE06 by 0.2% in the energy for each area, +0.05 eV (+0.6%) in the ionisation energy and +0.12 eV (+2.4%) in the gap."], "doubts": ["Some of these results are doubtful; see the notes after them."], "thickness_at_the_crystal's_density_nm": 1.56, "r²SCAN+rVV10_phase": "Of the 48 bonds that its middle has as cut, it has broken 2, and it has made 0 new. As vectors they lie 0.13 Å from the crystal's, and have 89% of the differences between their lengths. The coordination there is 6.9. So it keeps its phase. It is only metastable, as another film that was found lies 2.03 eV a cell (169 meV per cation) lower in r²SCAN+rVV10, at the same lattice. Of the 48 bonds that that one's middle has as cut, it has broken 6, and it has made 0 new. As vectors they lie 0.77 Å from the crystal's, and have 173% of the differences between their lengths. The coordination there is 6.7. So it has left its phase, as it was cut. Of the compound's crystals that we calculated, each turned and strained to fit, the nearest to its middle is monoclinic (P2₁/c), with the atoms a root-mean-square 0.14 Å off, and the next is polar orthorhombic (Pca2₁), at 0.39 Å.", "energies": {"about": "The film's energy over that of its crystal and the gases, for the area of its two faces, so it's their mean. The cell takes up 4 HCl and gives off 2 H2O, as free molecules at 0 K.", "surface_energy_J_per_m2": {"spread_as_percent_of_the_main_value": 19}, "the_compound's_usual_phase": "monoclinic (P2₁/c)", "the_film's_energy_over_that_phase's_crystal_and_the_gases_meV_per_cation": {"r²SCAN+rVV10": 419.2, "r²SCAN": 416.9, "PBEsol": 374.3, "LDA": 346.5, "one-shot HSE06": 412.8, "HSE06": 409.7}, "its_own_crystal's_part_of_that_meV_per_cation": {"r²SCAN+rVV10": 60.9, "r²SCAN": 79.8, "PBEsol": 78.7, "LDA": 54.7, "one-shot HSE06": 96.6, "HSE06": 95.3}, "coverage": "3.87 × (O replaced by 2 Cl) per nm²", "energy_of_the_change_from_the_bare_film_eV": {"for": "each (O replaced by 2 Cl)", "r²SCAN+rVV10": -0.51, "r²SCAN": -0.21, "PBEsol": -0.41, "LDA": -0.934, "one-shot HSE06": -0.15, "HSE06": -0.168, "methods_agree_on_the_sign": "yes"}}, "r²SCAN+rVV10_stress": {"about": "The film's stress beyond its crystal's, as the mean of its two faces. It's positive where a face would shrink, and x is along the cell's first axis.", "surface_stress_N_per_m": {"xx": -4.82, "yy": -4.85}}, "levels_eV": {"the_top's_vacuum_over_the_bottom's": {"r²SCAN+rVV10": 0.0, "r²SCAN": 0.0, "PBEsol": 0.0, "LDA": 0.0, "HSE06": 0.0}, "about_the_edges": "Against the vacuum beside each face. The film's own edges are its last filled and first empty levels, wherever in the film they lie. The crystal's edges are those of the bulk, placed by the mean potential at the middle layers' cations, so they leave out surface states and confinement.", "the_film's_own_edges": {"r²SCAN+rVV10": {"top": {"ionisation_energy": 8.12, "electron_affinity": 4.7}, "bottom": {"ionisation_energy": 8.11, "electron_affinity": 4.69}, "gap": 3.42}, "one-shot HSE06": {"top": {"ionisation_energy": 8.77, "electron_affinity": 4.27}, "bottom": {"ionisation_energy": 8.76, "electron_affinity": 4.27}, "gap": 4.49}, "HSE06": {"top": {"ionisation_energy": 8.74, "electron_affinity": 4.36}, "bottom": {"ionisation_energy": 8.73, "electron_affinity": 4.36}, "gap": 4.38}}, "the_crystal's_edges": {"r²SCAN+rVV10": {"top": {"ionisation_energy": 9.43, "electron_affinity": 4.85}, "bottom": {"ionisation_energy": 9.42, "electron_affinity": 4.84}, "gap": 4.58}, "one-shot HSE06": {"top": {"ionisation_energy": 10.15, "electron_affinity": 4.35}, "bottom": {"ionisation_energy": 10.15, "electron_affinity": 4.34}, "gap": 5.8}, "HSE06": {"top": {"ionisation_energy": 10.18, "electron_affinity": 4.47}, "bottom": {"ionisation_energy": 10.18, "electron_affinity": 4.47}, "gap": 5.71}}, "change_in_the_crystal's_ionisation_energy_from_the_bare_film_as_the_faces'_mean": {"r²SCAN+rVV10": 1.3, "one-shot HSE06": 1.31, "HSE06": 1.32, "methods_agree_on_the_sign": "yes"}}, "r²SCAN+rVV10_structure": {"about": "Coordinations are Hoppe's effective ones, with their weighted bond lengths. An anion's charge is Bader's, with its hydrogens'. A face's anions are those down to 1.2 Å under its outer layer of cations.", "space_group_within_0.05_A": "Pc", "its_cut_leaves_two_like_faces": true, "the_crystal": {"coordination": 6.7, "bond_A": 2.156, "bader_charge_e": 2.69, "anions": ["8 O on 4 cations at 2.23 Å, -1.34 e"]}, "layers_of_cations_from_the_top": {"coordination": [5.8, 7.0, 6.9, 6.9, 7.0, 5.8], "bond_A": [2.188, 2.163, 2.166, 2.166, 2.163, 2.188], "bader_charge_e": [2.56, 2.69, 2.69, 2.69, 2.69, 2.56]}, "spacings_between_them_A": [2.524, 2.606, 2.587, 2.606, 2.524], "their_changes_from_the_crystal's_percent": [-3.0, 0.2, -0.6, 0.2, -3.0], "each_face's_anions_and_any_foreign_ones_inside": {"top": ["2 Cl on 2 cations at 2.63 Å, -0.65 e", "1 O on 2 cations at 1.88 Å, -1.12 e", "2 O on 4 cations at 2.21 Å, -1.35 e"], "bottom": ["2 Cl on 2 cations at 2.63 Å, -0.65 e", "1 O on 2 cations at 1.88 Å, -1.12 e", "2 O on 4 cations at 2.21 Å, -1.35 e"]}, "cell_A": [[5.084, 0.0, 0.0], [0.0, 5.084, 0.0], [0.0, 0.0, 30.6]], "fractional_positions": {"Cl": "0.2048 0.2534 0.7720; 0.7573 0.7042 0.7720; 0.7576 0.2045 0.2280; 0.2058 0.7543 0.2280", "O": "0.6895 0.1896 0.7369; 0.7433 0.7318 0.6755; 0.2318 0.2441 0.6754; 0.2420 0.7425 0.6674; 0.7409 0.2415 0.6574; 0.7525 0.7740 0.5926; 0.2714 0.2497 0.5920; 0.2478 0.7466 0.5792; 0.7839 0.2845 0.5741; 0.7583 0.7519 0.5085; 0.2578 0.2610 0.5068; 0.2577 0.7610 0.4932; 0.7584 0.2518 0.4915; 0.7837 0.7838 0.4259; 0.2479 0.2465 0.4207; 0.2714 0.7495 0.4080; 0.7525 0.2732 0.4074; 0.7414 0.7412 0.3425; 0.2425 0.2420 0.3326; 0.2325 0.7435 0.3246; 0.7438 0.2317 0.3244; 0.6911 0.6902 0.2630", "Zr": "0.5084 0.4677 0.7099; 0.9677 0.0086 0.7098; 0.4792 0.9794 0.6292; 0.9984 0.4989 0.6256; 0.5064 0.5059 0.5425; 0.0065 0.0078 0.5420; 0.0067 0.5076 0.4580; 0.5066 0.0057 0.4575; 0.9987 0.9987 0.3743; 0.4796 0.4792 0.3707; 0.9683 0.5082 0.2901; 0.5090 0.9674 0.2900"}}, "notes_on_the_results": {"doubts": ["Any faces with which it leaves its phase are passed over, so its faces needn't be those that it has at other thicknesses.", "The bare film that its change counts from is only metastable, 0.03 J/m² over one that has left the phase, in r²SCAN+rVV10.", "No barrier towards the lower film was calculated, so this one may only rest on a shoulder on the way there."]}, "run_times": ["a crystal's r²SCAN+rVV10 relaxation in VASP, with steps from PET-MAD, 10 runs (12 to 24 atoms): 274 to 1,537 s each on 16 vCPUs (AMD EPYC, Intel Xeon).", "a search of the faces with the learned potential PET-MAD, 5 runs (36 to 38 atoms): 118 to 312 s each on 16 vCPUs (AMD EPYC, Intel Xeon).", "a film's r²SCAN+rVV10 relaxation in VASP, with steps from PET-MAD, 6 runs (36 to 38 atoms): 565 to 2,222 s each on 16 vCPUs (AMD EPYC, Intel Xeon).", "relaxations with the learned potential PET-MAD, 4 runs (36 to 38 atoms): 35 to 51 s each on 8 vCPUs (AMD EPYC, Intel Xeon).", "a film's single points in VASP, in r²SCAN+rVV10, r²SCAN, PBEsol and the LDA, with Bader's charges by critic2, 2 runs (36 to 38 atoms): 483 to 641 s each on 16 vCPUs (AMD EPYC).", "a film's one-shot HSE06 single point in VASP, after one in r²SCAN+rVV10, 2 runs (36 to 38 atoms): 393 to 607 s each on 16 vCPUs (AMD EPYC, Intel Xeon).", "a film's HSE06 single point in VASP, after one in r²SCAN+rVV10, 2 runs (36 to 38 atoms): 2,043 to 2,101 s each on 32 vCPUs (AMD EPYC).", "a crystal's single points in VASP, in r²SCAN+rVV10, r²SCAN, PBEsol and the LDA, with Bader's charges by critic2 (12 atoms): 151 s on 8 vCPUs (AMD EPYC).", "a crystal's one-shot HSE06 single point in VASP, after one in r²SCAN+rVV10, 3 runs (12 atoms): 97 to 197 s each on 8 vCPUs (AMD EPYC).", "a crystal's HSE06 single point in VASP, after one in r²SCAN+rVV10 (12 atoms): 714 s on 16 vCPUs (AMD EPYC).", "a crystal's single points in VASP, in r²SCAN+rVV10, r²SCAN, PBEsol and the LDA, with Bader's charges by critic2, 2 runs (12 atoms): 155 to 179 s each on 16 vCPUs (AMD EPYC).", "a crystal's HSE06 single point in VASP, after one in r²SCAN+rVV10, 2 runs (12 atoms): 952 to 1,148 s each on 32 vCPUs (AMD EPYC).", "a crystal's r²SCAN+rVV10 relaxation in VASP, with steps from PET-MAD, 2 runs (12 atoms): 330 to 446 s each on 8 vCPUs (Intel Xeon).", "a molecule's r²SCAN+rVV10 relaxation in VASP, and its single points in the other functionals, 2 runs (2 to 3 atoms): 239 to 457 s each on 16 vCPUs (AMD EPYC)."]}